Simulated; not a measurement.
{"formula": "CaLaBiTe", "space_group": "R3m", "property": "spin–orbit splittings at the band edges", "method": {"name": "r²SCAN with spin–orbit coupling", "program": "dft", "known_error": "In our tests on 11 semiconductors with no atom heavier than tellurium, r²SCAN's split-off energies were typically 5% under the measured ones (in Carrier and Wei, arXiv:cond-mat/0403409), while its gaps are usually too narrow, and its spin splittings have had only one test against measurement (Sakano et al., arXiv:1205.3005)."}, "notes": ["The bands, and so the gap, were made self-consistent with spin–orbit coupling, with no atom moved.", "Coordinates of k are in the reciprocal axes of the conventional cell.", "The remaining notes are on the crystal's structure and ground state.", "The ground state's two gaps alone don't show whether spin–orbit coupling has inverted the bands.", "Without spin–orbit coupling, the gap in r²SCAN+rVV10 of a compound of Pb, Bi or Po can be far wider than the real one, as it is in PbTe and Bi₂Te₃.", "With spin–orbit coupling a gap in r²SCAN+rVV10 is usually too narrow, unless the bands are inverted, so it needn't be nearer the real one than the gap without."], "caution": "Some of these results are doubtful; see the notes after them.", "structure": {"cell": {"a": 4.63, "c": 22.344}, "sites": [["Ca", "3a", 0, 0, 0], ["La", "3a", 0, 0, 0.4948], ["Bi", "3a", 0, 0, 0.7472], ["Te", "3a", 0, 0, 0.2498]], "relaxed_in": "r²SCAN+rVV10", "starting_structure": "a calculated one from the Alexandria database"}, "values": {"r²SCAN_gap_without_the_coupling_eV": 0.55, "r²SCAN_gap_with_the_coupling_eV": 0.12, "valence_top_at": "Γ", "conduction_bottom_at": "near k = (0.01, 0.49, 1.01)", "valence_split_off_energy_eV": 1.5, "valence_spin_splitting_meV": 0, "valence_spin_splitting_coefficient_α_eV_Å": "under 0.05", "conduction_spin_splitting_meV": 20, "conduction_spin_splitting_coefficient_α_eV_Å": 0.55}, "ground_state": {"method": "r²SCAN+rVV10", "program": "dft", "energy_above_hull_meV_per_atom": 68, "magnetic_order": "none"}, "notes_on_the_results": {"notes": ["In so narrow a gap the coupling may have inverted the bands, which this calculation doesn't check.", "Without the coupling, the valence edge at Γ has three levels within 175 meV. With it, the second pair of levels there lies 151 meV lower than the first, and the third 1.58 eV lower. That fits one threefold level which the crystal field has split, with a split-off energy of 1.50 eV, though the levels' orbitals weren't examined.", "Without the coupling, the conduction edge isn't a threefold level that lies clear of the other bands, so it gets no split-off energy.", "Spins at the valence edge: the band's two branches lie within 1 meV of each other. Near Γ they have no splitting that is linear in k, or one with a coefficient under 0.05 eV Å.", "Spins at the conduction edge: the band's two branches lie 20 meV apart. The edge lies 0.022 Å⁻¹ from the zone-boundary point k = (0, 0.5, 1), where time reversal makes them meet, and 3.4 meV lower than the band there. Near that point they part by 2αk, with a linear coefficient α of 0.55 eV Å along [1 0 0] and next to nothing across it. The spins keep mostly to one axis, roughly along [1 2 0]. Their component along it makes up 100% of their squared length, with each direction of k weighted by its splitting squared. The points that are equivalent to it, or nearly, have other axes, and over them all the share is 42%. Rashba's pattern makes up 53% of the spins' squared length, with the same weights."]}, "run_times": {"this_property": ["r²SCAN single point, 2 runs (4 atoms): 7 s (64 k-points) and 9 s (256 k-points) on 4 vCPUs (AMD EPYC).", "r²SCAN single point with band energies, 2 runs (4 atoms, 196 k-points): 8 s (bands at 8 k-points) and 21 s (bands at 98 k-points) on 4 vCPUs (AMD EPYC).", "r²SCAN+SOC single point with band energies (4 atoms, 108 k-points, with a search for the band edges over many further k-points): 12 s on 16 vCPUs (AMD EPYC).", "Together these used 6.2 vCPU-minutes."]}}